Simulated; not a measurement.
{"formula": "Rb3MnH5", "space_group": "I4/mcm", "property": "altermagnetism and spin splitting", "method": {"name": "r²SCAN", "program": "dft", "known_error": "Its classing of a given order agreed with a second analysis for all 137 antiferromagnets in our tests, so it is as sure as the calculated order and structure."}, "notes": ["The remaining notes are on the crystal's structure and ground state.", "r²SCAN can choose the wrong magnetic order, or give one to a crystal that really has none."], "caution": "The crystal's structure or ground state is in some doubt; see the notes after the results.", "structure": {"cell": {"a": 7.91, "c": 12.045}, "sites": [["Rb", "4a", 0, 0, 0.25], ["Rb", "8h", 0.1814, 0.6814, 0], ["Mn", "4b", 0, 0.5, 0.25], ["H", "4c", 0, 0, 0], ["H", "16l", 0.125, 0.625, 0.3393]], "relaxed_in": "r²SCAN", "starting_structure": "a calculated one from the Materials Project"}, "values": {"is_altermagnet": false, "largest_spin_moment_within_a_sphere_μB": 3.42}, "ground_state": {"method": "r²SCAN", "program": "dft", "energy_above_hull_meV_per_atom": 0, "magnetic_order": "antiferromagnetic"}, "notes_on_the_results": {"notes": ["In the calculated order, spins are opposed in all of the Mn–Mn pairs at 5.59 Å and in all at 6.02 Å. The real crystal's pattern can be another.", "It isn't an altermagnet, since an inversion takes one spin's atoms to the other's, which makes the two spins' bands the same at every k-point. None of the orders that were searched is one.", "The remaining notes are on the crystal's structure and ground state.", "Without a U, the gap in r²SCAN of a compound with moments on an open d shell can be several times too narrow."]}}